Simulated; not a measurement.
{"formula": "SrTaIr2Al", "space_group": "I-4m2", "property": "Bader charges", "method": {"name": "r²SCAN, with Bader's analysis of the density", "program": "our DFT code", "known_error": "In our tests on over 100 crystals, our DFT code's and VASP's mean charges of an element differed by 0.01 e in the median, and by about 0.3 e at most, in perchlorates, where our DFT code's match a calculation with all the electrons."}, "notes": ["A Bader charge is not an oxidation state: in a salt it's usually smaller, and in an alloy it also counts how the atoms share the space.", "Our own script averages the atoms' charges, and gives any maximum of the density on a bond between two like atoms of a non-metal or metalloid to those atoms.", "Electrons between the atoms, as in an electride, count as an atom's unless the density has a maximum there.", "The values leave out spin–orbit coupling."], "structure": {"cell": {"a": 4.231, "c": 11.214}, "sites": [["Sr", "2a", 0, 0, 0], ["Ta", "2c", 0, 0.5, 0.25], ["Ir", "4e", 0, 0, 0.3801], ["Al", "2d", 0, 0.5, 0.75]], "relaxed_in": "r²SCAN", "starting_structure": "a calculated one from the Alexandria database"}, "values": {"mean_charges_e": {"Sr": 1.37, "Ta": 1.28, "Ir": -2.28, "Al": 1.91}, "mean_basin_volumes_Å3": {"Sr": 17.3, "Ta": 16.0, "Ir": 30.1, "Al": 6.9}}, "ground_state": {"method": "r²SCAN", "program": "our DFT code", "energy_above_hull_meV_per_atom": 53, "magnetic_order": "none"}, "run_times": {"this_property": ["Our DFT code, r²SCAN single point with Bader charges (5 atoms, 864 k-points): 30 s on 4 vCPUs (Intel Xeon)."]}}